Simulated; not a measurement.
{"formula": "Na3PS4", "space_group": "I-43m", "property": "band gap", "method": {"name": "HSE06, without phonons or spin–orbit coupling, but for the values that name the coupling", "program": "dft", "known_error": "In our tests on 150 semiconductors to which it gave 1 to 4 eV, HSE06 missed the measured gap by 0.3 eV on average, and was up to about 1 eV too narrow in ionic ones."}, "values": {"band_gap_eV": 3.39, "gap_type": "direct", "valence_top_at": "H", "conduction_bottom_at": "H", "least_direct_gap_eV": 3.39, "band_gap_with_spin_orbit_eV": 3.38}, "measured": ["Measured on Na3PS4 (P-421c): band gap 4.05 eV (powder, UV-vis diffuse reflectance)."], "structure": {"cell": {"a": 6.977}, "sites": [["Na", "6b", 0, 0.5, 0.5], ["P", "2a", 0, 0, 0], ["S", "8c", 0.1705, 0.1705, 0.1705]], "relaxed_in": "r²SCAN", "starting_structure": "a calculated one from the Open Quantum Materials Database"}, "ground_state": {"method": "r²SCAN", "program": "dft", "energy_above_hull_meV_per_atom": 6, "band_gap_eV": 2.69, "magnetic_order": "none"}, "notes_on_the_results": {"notes": ["The gap with spin–orbit coupling is HSE06's, less the 0.01 eV that the coupling takes from the gap in r²SCAN on this structure.", "The remaining notes are on the crystal's structure and ground state.", "The crystal lies 6 meV per atom above another structure of this formula, a measured one (COD 7229732) in space group P-42_1c."]}, "run_times": {"this_property": ["HSE06 single point (8 atoms, 4×4×4 k-mesh): 8 s on 16 vCPUs (AMD EPYC).", "r²SCAN+SOC single point with band energies (8 atoms, 4×4×4 k-mesh, with a search for the band edges over many further k-points): 9 s on 16 vCPUs (AMD EPYC).", "Together these used 4.5 vCPU-minutes.", "Of these, the runs added for a study of the band edges with spin–orbit coupling (methods run: r²SCAN+SOC) used 2.4 vCPU-minutes.", "A calculation may also rest on runs that weren't added for it."]}}